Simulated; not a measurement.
{"title": "Selective deposition: a molecule's loss from a full layer of BuSH [butanethiol] on bare Cu(111), by NH₃ [ammonia]", "notation": "A star marks what is bound to the surface. Where an atom or a bond is called the face's, it may be the layer's.", "scope": "Only a few sorts of loss were searched, and “the by-product” is whatever leaves the layer. The co-reactant has to react within the layer. Any that splits elsewhere on the metal and diffuses in is left out. No other isomer of what leaves was searched.", "series": [{"series": "Selective deposition: a molecule's loss from a layer of BuSH [butanethiol] on each surface, by NH₃ [ammonia]", "what_changes": "the surface"}, {"series": "Selective deposition: a molecule's loss from a layer of each inhibitor on bare Cu(111), by NH₃ [ammonia]", "what_changes": "the inhibitor"}, {"series": "Selective deposition: a molecule's loss from a layer of BuSH [butanethiol] on bare Cu(111), by each co-reactant", "what_changes": "the co-reactant"}], "method": {"slab": "The slab was cut from the bulk crystal, with 4 atomic layers. The lowest 2 are held at the bulk's places. Its pattern was then repeated in a wider cell. It carries a layer of C₄H₉S from BuSH, held by S–Cu bonds (BuSH → C₄H₉S* + ½ H₂), with 9 in the cell, or 6.1 per nm². Learned potentials proposed that packing, and it's full by our own criterion. For each sort of loss up to three molecules were tried, from the half that the potential finds better held (or the nearest pairs, for a disulfide), and the easiest is given. A weaker one may go sooner, and the last ones later. For this record DFT relaxed all but the 54 held atoms of the slab's 234 (Cu₁₀₈C₃₆H₈₁S₉), in a periodic cell of 13.08 by 13.08 Å at 120° (1.48 nm²) that is 30 Å high.", "dft": "Plane-wave PAW DFT, with a cutoff of 510 eV (around which the plane waves fade out), a 2×2 mesh of k-points shifted from Γ by 0.5 and 0.5 of a step, Gaussian smearing of 0.2 eV and a dipole correction. Each gas is one molecule in a box, at the same cutoff. Structures were converged on r²SCAN+rVV10's own forces, to 0.03 eV/Å unless a doubt says otherwise, by our optimiser, in which a learned potential only chooses the next point. Each energy is then a single point with a search for lower electronic states, magnetic ones included. The values in optB88-vdW, rev-vdW-DF2 and RPBE are such single points on r²SCAN+rVV10's structures, and not those methods' own minima or saddles. RPBE has no dispersion term, so can put a state that dispersion binds, as it does a large adsorbed molecule, far too high.", "search_for_poses": "The bound state is the lowest unreacted one that the searches for reactions met, so only places near the reacting sites were tried.", "search_for_reactions": "The sorts of reaction were chosen by rule, from the molecule's groups and the face's sites. Each was searched with the potential PET-MAD (PET-MAD-S 1.6, learned from r²SCAN without spin), with D3(BJ) added, from many docked starts at a few sites of each kind, by climbing from half-made bonds and by driving them. DFT followed the likeliest paths of the likeliest sorts, going by their tops and by how firmly their products are held. A product is its own path's, and a lower one may lie at another site. A saddle has a negative curvature in DFT, and was followed down on both sides. No barrier was searched for between the gas, the bound state and a path's own start. A lower path, or another reaction altogether, may exist.", "warnings": "The optimiser's points go through the program's interface for dynamics, which can warn of a trajectory's energy whenever the search jumps to an unrelated structure. A real change of electronic state at a given structure shows against its single point, and is then listed as a doubt.", "states": "All of these are r²SCAN+rVV10's, unless a key names another method. An atom's number is its place in the cell, and a bonded neighbour is any atom within about 1.3 times the sum of the covalent radii, which at a saddle can be a mere contact. Energies count from the surface before the step, with any arriving gas far away. An imaginary wavenumber is from DFT's curvature along a direction that the optimiser's model gave, so its size is a lower limit. Where a molecule has no bound empty level, its LUMO is a state of its box. The dipole is the whole cell's, and is positive where its positive end is on top. Lists of vibrations hold the other atoms still, and so can give a smaller imaginary one. Positions are those of the molecule and the atoms that hold it, with the vacuum along +z."}, "known_errors": ["This method's transition states missed our check against measurements: r²SCAN+rVV10 put 18 of 19, mostly of small molecules on silicon and metals, lower against the gas than experiments do, and was off by 0.38 eV on average (76% of their mean size, or 3.7 decades in a rate at 250 °C), and rev-vdW-DF2 by 0.30 eV (59%). A second check judged r²SCAN+rVV10's mean errors by pass marks that we fixed beforehand. Its measurements are mostly of small molecules, and its desorptions mostly of weakly bound ones, near 200 K. The 55 free-energy barriers to desorption from metals were 22% off, mostly too high, which passes, but is no better than guessing one value for all (rev-vdW-DF2 was 30% off, mostly too low, and misses). Without Au and Ag r²SCAN+rVV10's error is 32%, which would miss. The 31 on bare oxides and graphite were 18% off, which passes (rev-vdW-DF2 was 29% off, and misses). The 20 prefactors of desorption were 1.5 decades off, mostly too high, which only just passes, but is no better than guessing one value for all. The 16 free-energy barriers to a first reaction on metals were 26% off, mostly too low, which misses (rev-vdW-DF2 was 26% off, mostly too low, and misses). The 14 free-energy barriers to a layer's decomposition on metals were 51% off, mostly too high, which misses, and is no better than guessing one value for all (rev-vdW-DF2 was 50% off, and misses). The worst was four times too high, in a perfect layer that left its fragments no free site, and 3 more layers gave no value. The 10 chances that a precursor reacts at a collision were 4.2 decades off, too high in 8, which misses, and is no better than guessing one value for all (rev-vdW-DF2 was 4.0 decades off, too high in 8, and misses). About half of those references are our estimates from the dose that saturates a face, whereas the calculation is for its best site. The 12 chances that H₂ or CH₄ reacts at a collision with a metal were 1.6 decades off, too high in 12, which passes (rev-vdW-DF2 was 1.0 decades off, too high in 10, and passes). The 43 full layers' densities were 27% off, which misses. On metals the outcome was right for 42 of 43 molecules that react on heating, and 18 of 27 that leave whole, which misses. Another 5 of its slowest cases hadn't ended. No rate was checked for a precursor of Mo, Ru or Hf, on a native oxide, or for any precursor on a layer.", "Outside the rates, energies are electronic ones, extrapolated to no smearing, with no zero-point, thermal or entropy terms and no spin–orbit coupling. They hold for this slab and coverage, and the slab's size wasn't varied for this case.", "The layer is one small, perfect patch, and its neighbours' rearranging adds noise to every energy. A molecule beside a gap, a step or an earlier loss may go much sooner. One that has made further bonds to the face or to its neighbours, which this layer leaves out, may go much later.", "These are calculated steps on ideal slabs, and no forecast of whether or where a film grows, even where the methods agree. A rule that we built on such steps called 22 of 50 published cases of selective deposition rightly (44%), where always saying “no selectivity” gets 25."], "reactions": [{"sort": "the group's replacement by the co-reactant", "equation": "C₄H₉S* + NH₃ → BuSH + NH₂*", "reacting_bonds": {"where_the_path's_search_began": "at a Cu atom bonded to nine Cu and one S, for the second molecule that was tried", "bonds_to_form": ["H236–S155"], "bonds_to_break": ["N235–H236"], "pairs_that_the_search_drew_together": ["N235–Cu83"], "bonds_free_to_break_or_stay": ["S155–Cu83", "S155–Cu86", "S155–Cu103"]}, "outcome": "One saddle was found on the path.", "doubts": ["Some of these results are doubtful; see the notes after them."], "values": [{"quantity": "energy of the highest saddle, from the reactants apart", "eV": {"r²SCAN+rVV10": 1.56, "optB88-vdW": 1.49, "rev-vdW-DF2": 1.52, "RPBE": 2.55}, "agreement": "The slab's 3 methods with dispersion agree on the sign, and span 0.07 eV, or 4% of r²SCAN+rVV10's value. RPBE, without dispersion, has the same sign as r²SCAN+rVV10."}, {"quantity": "largest rise to a saddle on the path itself", "definition": "The energy of the saddle less that of the adsorbed complex. The path itself starts 0.07 eV above the latter, and no barrier between those two was calculated.", "eV": {"r²SCAN+rVV10": 1.22, "optB88-vdW": 1.08, "rev-vdW-DF2": 1.09, "RPBE": 0.97}, "agreement": "The slab's 3 methods with dispersion span 0.14 eV, or 11% of r²SCAN+rVV10's value."}, {"quantity": "reaction energy with all the products on the surface, from the reactants apart", "eV": {"r²SCAN+rVV10": 1.55, "optB88-vdW": 1.47, "rev-vdW-DF2": 1.51, "RPBE": 2.57}, "agreement": "The slab's 3 methods with dispersion agree on the sign, and span 0.08 eV, or 5% of r²SCAN+rVV10's value. RPBE, without dispersion, has the same sign as r²SCAN+rVV10."}, {"quantity": "reaction energy with the by-product in the gas, from the reactants apart", "eV": {"r²SCAN+rVV10": 2.44, "optB88-vdW": 2.37, "rev-vdW-DF2": 2.21, "RPBE": 1.07}, "agreement": "The slab's 3 methods with dispersion agree on the sign, and span 0.23 eV, or 9% of r²SCAN+rVV10's value. RPBE, without dispersion, has the same sign as r²SCAN+rVV10."}, {"quantity": "desorption energy of the by-product, which includes the surface's relaxation afterwards, with no barrier searched for", "eV": {"r²SCAN+rVV10": 0.89, "optB88-vdW": 0.9, "rev-vdW-DF2": 0.7, "RPBE": -1.5}, "agreement": "The slab's 3 methods with dispersion agree on the sign, and span 0.20 eV, or 22% of r²SCAN+rVV10's value. RPBE, without dispersion, has the opposite sign to r²SCAN+rVV10."}], "states": [{"state": "the path's start", "is": "a minimum", "energy_eV": 0.41, "lengths_Å": {"H236–S155": 2.45, "N235–H236": 1.01, "N235–Cu83": 2.02, "S155–Cu83": 3.34, "S155–Cu86": 2.31, "S155–Cu103": 2.34}, "other_bonds_since_the_reactants": "Cu89–S169 and Cu90–S155 formed, and Cu82–S169, Cu85–S197 and Cu89–S225 parted"}, {"state": "the saddle", "is": "a saddle", "energy_eV": 1.56, "lengths_Å": {"H236–S155": 1.42, "N235–H236": 1.71, "N235–Cu83": 2.01, "S155–Cu83": 3.09, "S155–Cu86": 2.37, "S155–Cu103": 2.78}, "angles_deg": {"N235–H236–S155": 161, "Cu83–S155–H236": 43, "Cu86–S155–H236": 90, "Cu103–S155–H236": 87}, "imaginary_wavenumber_per_cm": 160, "bonded_neighbours_Å": {"Cu83": "N235 2.01, 9 Cu at 2.46 to 2.56", "Cu86": "S155 2.37, 9 Cu at 2.47 to 2.57", "Cu103": "9 Cu at 2.43 to 2.52", "S155": "H236 1.42, C154 1.83, Cu86 2.37", "N235": "H238 1.01, H237 1.02, Cu83 2.01, Cu82 2.09", "H236": "S155 1.42"}, "bader_charges_e": {"Cu83": 0.2, "Cu86": 0.11, "Cu103": 0.03, "S155": -0.24, "N235": -1.23, "H236": 0.2}, "work_function_eV": 2.92, "dipole_e_Å": 1.65, "other_bonds_since_the_reactants": "Cu82–N235 and Cu89–S169 formed, and Cu82–S169 and Cu89–S225 parted"}, {"state": "the path's end", "is": "a minimum", "energy_eV": 1.55, "lengths_Å": {"H236–S155": 1.37, "N235–H236": 1.99, "N235–Cu83": 1.98, "S155–Cu83": 3.18, "S155–Cu86": 2.39, "S155–Cu103": 2.89}, "bonded_neighbours_Å": {"Cu83": "N235 1.98, 9 Cu at 2.48 to 2.55", "Cu86": "S155 2.39, 9 Cu at 2.46 to 2.57", "Cu103": "9 Cu at 2.43 to 2.52", "S155": "H236 1.37, C154 1.83, Cu86 2.39", "N235": "H238 1.01, H237 1.02, Cu83 1.98, Cu82 2.02", "H236": "S155 1.37"}, "bader_charges_e": {"Cu83": 0.2, "Cu86": 0.1, "Cu103": 0.01, "S155": -0.12, "N235": -1.22, "H236": 0.1}, "work_function_eV": 2.9, "dipole_e_Å": 1.67, "other_bonds_since_the_reactants": "Cu82–N235 and Cu89–S169 formed, and Cu82–S169 and Cu89–S225 parted"}, {"state": "the surface after the step", "is": "a minimum", "lengths_Å": {"N235–Cu83": 1.93}, "bonded_neighbours_Å": {"Cu83": "N235 1.93, 9 Cu at 2.43 to 2.59", "Cu86": "9 Cu at 2.44 to 2.57, S183 2.69", "Cu103": "9 Cu at 2.43 to 2.51", "N235": "H238 1.01, H237 1.01, Cu83 1.93, Cu82 2.01"}, "bader_charges_e": {"Cu83": 0.21, "Cu86": 0.05, "Cu103": -0.01, "N235": -1.19}, "work_function_eV": 3.11, "dipole_e_Å": 1.5, "other_bonds_since_the_reactants": "Cu82–N235, Cu86–S183 and Cu89–S169 formed, and Cu82–S169, Cu89–S225, Cu92–S183 and Cu98–S211 parted"}, {"state": "the leaving gas", "is": "a molecule of C₄H₁₀S", "lengths_Å": {"H236–S155": 1.34}, "bonded_neighbours_Å": {"S155": "H236 1.34, C154 1.82", "H236": "S155 1.34"}, "bader_charges_e": {"S155": 0.0, "H236": -0.06}, "homo_lumo_gap_eV": {"r²SCAN+rVV10": 5.37}}], "vibrations_at_its_top": {"method": "r²SCAN+rVV10, harmonic, with imaginary wavenumbers written as negative", "moving_atoms": "C4H12NS", "zero_point_energy_less_the_reactants_eV": -0.03, "wavenumbers_per_cm": [3509, 3362, 3126, 3089, 3078, 3049, 3037, 3022, 3011, 3006, 2989, 1672, 1494, 1486, 1484, 1478, 1464, 1443, 1395, 1369, 1321, 1309, 1290, 1221, 1213, 1148, 1104, 1067, 1028, 1016, 900, 898, 862, 776, 732, 699, 687, 631, 530, 407, 383, 341, 278, 254, 207, 186, 159, 145, 127, 112, 86, 78, 61, -157]}, "positions_Å": {"the saddle": "Cu82 -1.43 4.97 12.19; Cu83 -1.47 2.52 12.12; Cu86 0.73 1.22 12.21; Cu103 -1.46 0.00 12.07; C151 -0.26 1.65 19.57; C152 0.65 1.69 18.35; C153 -0.12 1.53 17.05; C154 0.79 1.43 15.84; S155 -0.17 0.87 14.37; H156 -1.01 2.44 19.54; H157 -0.80 0.69 19.62; H158 0.30 1.76 20.50; H159 1.40 0.90 18.43; H160 1.21 2.63 18.34; H161 -0.73 0.62 17.11; H162 -0.82 2.36 16.92; H163 1.57 0.69 15.98; H164 1.27 2.37 15.58; N235 -1.42 3.63 13.79; H236 -0.93 2.06 14.26; H237 -0.62 3.99 14.31; H238 -2.28 3.81 14.29", "the surface after the step": "Cu82 -1.44 4.97 12.26; Cu83 -1.45 2.43 12.20; Cu86 0.70 1.23 12.09; Cu103 -1.46 0.00 12.08; N235 -1.37 3.60 13.73; H237 -0.54 3.56 14.32; H238 -2.20 3.54 14.31"}, "notes_on_the_results": {"doubts": ["The path's start lies 0.41 eV above the reactants apart. No path up to it was converged, so a higher saddle may lie there.", "By the adsorbed complex, Cu89–S225 parted too. The energies include that."]}}], "rates": {"about": "Rates are by transition-state theory, from each named method's energies on r²SCAN+rVV10's structures, with a value for each temperature. The spread is the range of the methods' logarithms. rev-vdW-DF2 and optB88-vdW are close kin, so their agreement shows little. Gases are ideal, with their translation, rigid rotation, symmetry number and spin. Calculated vibrations are r²SCAN+rVV10's harmonic ones, of the whole molecule and of the surface's light atoms that it engages. A small imaginary one counts as real, and any under 50 cm⁻¹ is raised to that. Every site is taken to cover 0.2 nm², to match the calculated one, to ignore its neighbours and to trap each molecule that strikes it while it's empty. Desorption follows from that by detailed balance. “At once” marks a constant over kT/h, about 10¹³ s⁻¹, where this theory fails and no spread is given. A reaction's rate is how fast an unreacted site is converted for good, if that were its only reaction. A layer's group that leaves as a molecule counts as lost only once it's in the gas. The rate includes the wait for a molecule, so it can't exceed the collisions, and methods that all reach that limit may still differ on the barrier. Tunnelling, other conformers and a weakly bound molecule's free gliding are left out, so the spread isn't the whole error. These are single steps on an ideal face, and not rates of growth.", "celsius": [150, 250, 350, 450], "gas_pressure_Pa": 10, "log10_collisions_with_a_site_per_second": [4.8, 4.7, 4.7, 4.7], "reactions": [{"equation": "C₄H₉S* + NH₃ → BuSH + NH₂*", "vibrations": "calculated", "log10_reverse_rate_constant_per_second": {"r²SCAN+rVV10": [12.8, 12.8, 12.8, 12.7], "rev-vdW-DF2": [12.8, 12.8, 12.7, 12.7], "optB88-vdW": [12.7, 12.7, 12.7, 12.6], "spread": [0.1, 0.1, 0.1, 0.1]}, "desorption_of_its_by_product": {"log10_prefactor_per_second_at_250_C": 18.2, "arrhenius_activation_energy_eV_at_250_C": {"r²SCAN+rVV10": 0.8, "rev-vdW-DF2": 0.61, "optB88-vdW": 0.82}, "log10_rate_constant_per_second": {"r²SCAN+rVV10": [8.7, 10.5, 11.7, 12.6], "rev-vdW-DF2": [11.0, 12.4, "at once", "at once"], "optB88-vdW": [8.5, 10.4, 11.6, 12.5], "spread": [2.5, 2.0, null, null]}}, "log10_chance_that_a_colliding_molecule_reacts_before_it_leaves": {"r²SCAN+rVV10": [-26.5, -21.2, -17.5, -15.1], "rev-vdW-DF2": [-23.8, -19.1, -16.3, -14.5], "optB88-vdW": [-25.7, -20.5, -17.0, -14.6], "spread": [2.7, 2.1, 1.2, 0.6]}, "log10_rate_per_site_per_second": {"r²SCAN+rVV10": [-21.7, -16.4, -12.8, -10.4], "rev-vdW-DF2": [-19.0, -14.3, -11.6, -9.8], "optB88-vdW": [-20.9, -15.7, -12.3, -9.9], "spread": [2.7, 2.1, 1.2, 0.6]}}]}, "notes_on_the_results": {"doubts": ["No bound state of the whole molecule was found."]}, "run_times": ["r²SCAN+rVV10 relaxation, with the learned potential PET-MAD choosing the steps, 5 runs (223 to 238 atoms): 258 to 564 s each on 16 vCPUs (AMD EPYC).", "r²SCAN+rVV10 single point, with a search for lower electronic states, 8 runs (223 to 238 atoms): 1,268 to 3,970 s each on 16 vCPUs (AMD EPYC, Intel Xeon).", "r²SCAN+rVV10 relaxation of a molecule in the DFT code, with the learned potential PET-MAD choosing the steps, 2 runs (4 to 15 atoms): 13 to 56 s each on 8 vCPUs (AMD EPYC, Intel Xeon).", "r²SCAN+rVV10 single point of a molecule in the DFT code, with a search for lower electronic states, 2 runs (4 to 15 atoms): 14 to 71 s each on 8 vCPUs (AMD EPYC, Intel Xeon).", "search for the step's paths with the learned potential PET-MAD and D3(BJ) (238 atoms): 10,100 s on 32 vCPUs (AMD EPYC).", "r²SCAN+rVV10 search for saddles and their ends in the DFT code, with the learned potential PET-MAD choosing the steps (238 atoms): 4,041 s on 16 vCPUs (Intel Xeon).", "anneals by molecular dynamics, and relaxations with a learned potential, and not DFT (223 atoms): 23 s on one shared H100.", "rev-vdW-DF2 single point of a molecule in the DFT code, with a search for lower electronic states, 2 runs (4 to 15 atoms): 10 to 18 s each on 8 vCPUs (AMD EPYC).", "optB88-vdW single point of a molecule in the DFT code, with a search for lower electronic states, 2 runs (4 to 15 atoms): 10 to 17 s each on 8 vCPUs (AMD EPYC).", "RPBE single point of a molecule in the DFT code, with a search for lower electronic states, 2 runs (4 to 15 atoms): 6 to 10 s each on 8 vCPUs (AMD EPYC).", "rev-vdW-DF2 single point, with a search for lower electronic states (234 atoms): 994 s on 16 vCPUs (AMD EPYC).", "optB88-vdW single point, with a search for lower electronic states (234 atoms): 768 s on 16 vCPUs (AMD EPYC).", "RPBE single point, with a search for lower electronic states (234 atoms): 941 s on 16 vCPUs (AMD EPYC).", "rev-vdW-DF2 single points on 4 structures in the DFT code, with a search for lower electronic states (238 atoms): 3,027 s on 16 vCPUs (AMD EPYC).", "optB88-vdW single points on 4 structures in the DFT code, with a search for lower electronic states (238 atoms): 3,144 s on 16 vCPUs (AMD EPYC).", "RPBE single points on 4 structures in the DFT code, with a search for lower electronic states (238 atoms): 2,627 s on 16 vCPUs (AMD EPYC).", "r²SCAN+rVV10 force constants by finite differences in the DFT code, 6 runs (223 to 238 atoms): 3,384 to 10,106 s each on 16 vCPUs (AMD EPYC, Intel Xeon).", "r²SCAN+rVV10 force constants by finite differences in the DFT code, 2 runs (4 to 15 atoms): 52 to 438 s each on 8 vCPUs (AMD EPYC)."]}